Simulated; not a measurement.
{"material": "amorphous Si₃₉Al₃₆B₂₅ oxide", "family": "silicate glasses and oxynitrides", "design": {"base": "Si", "second": "B", "second_percent": 25, "third": "Al", "third_percent": 36, "fourth": null, "fourth_percent": 0, "nitrogen": 0}, "nominal_atomic_percent": {"Al": 13.36, "B": 9.28, "O": 62.89, "Si": 14.47}, "method": "One cell of this glass, which learned potentials quenched from the melt and DFT then relaxed. One cell's values scatter about the glass's. Springs kept the hot anions from pairing. So fast a quench leaves more disorder than a real glass has, and the composition may really crystallise or unmix. VASP then calculated the cells in r²SCAN+rVV10 at one k-point, without spin. A cell counts as relaxed if no force is over 0.15 eV/Å. A learned potential proposes how the ions follow a strain or a field, and directions in which it slides are pinned. That can leave one cell's modulus a fifth too high. The moduli are Voigt's averages, an upper bound. Neighbours are counted within 1.32 times the cation's usual distance to its three nearest anions, and their means are over the cations. The mean bond length averages each kind of bond's median. The formation energy is from the elements' crystals and molecules, whose runs had their own cutoff and k-meshes, with no correction. The electrons' responses are plain r²SCAN's. The spectrum is of independent electrons on a finer mesh, with the empty bands raised by HSE06's shift. Tauc's line is fitted where α is 30,000 to 200,000 per cm, and no gap is given where it ends well below the cells' lowest transitions. The index is at 633 nm, from ε∞ in a finite field, with that spectrum's dispersion.", "check_against_measurements": {"summary": "Against measurements on dense films and bulk glasses of oxides and oxynitrides, this method's mean error, and its root-mean-square error in a change, were: density 1% low and 5% (45 cases); Young's modulus 18% low and 21% (29 cases); index 1% high and 3% (34 cases); dielectric constant κ 3% low and 37% (76 cases); Tauc gap 13% low and 23% (31 cases, and 1 with no value). Over amorphous materials of all sorts, they were 1% high and 2% for 50 bond lengths, and 1% high and 13% for 53 coordination numbers. No formation energy or thermal conductivity was compared.", "properties": {"density": {"bar": "met", "least_change_taken_as_resolved": "12%"}, "Young's modulus": {"bar": "missed, with an error in a change of 21% (23% among films), against a bar of 11% and 64% for predicting no change", "least_change_taken_as_resolved": "26%"}, "refractive index": {"bar": "missed, with an error in a change of 4.1% among films, against a bar of 3.5% and 19% for predicting no change", "least_change_taken_as_resolved": "7%"}, "dielectric constant κ": {"bar": "missed, with an error in a change of 37% (45% among films), against a bar of 15% and 90% for predicting no change", "least_change_taken_as_resolved": "57%"}, "Tauc gap": {"bar": "missed, with an error in a change of 23%, against a bar of 9% and 39% for predicting no change", "least_change_taken_as_resolved": "26%"}, "mean bond length": {"bar": "missed, with an error in a change of 2.7% among films, against a bar of 2% and 22% for predicting no change", "least_change_taken_as_resolved": "4%"}, "mean coordination number": {"bar": "missed, with an error in a change of 13% (15% among films), against a bar of 10% and 69% for predicting no change", "least_change_taken_as_resolved": "17%"}}}, "atoms_in_the_cell": {"Al": 13, "B": 9, "O": 61, "Si": 14}, "density_g_per_cm3": 2.4, "youngs_modulus_gpa": 66.064, "mean_coordination": 3.861, "mean_bond_length_angstrom": 1.634, "formation_energy_ev_per_atom": -2.922, "bulk_modulus_gpa": 39.396, "shear_modulus_gpa": 27.064, "failures": [], "structure_from_the_learned_potential": {"cubic_cell_side_angstrom": 10.816, "positions_angstrom": {"Al": [[1.614, 3.557, 9.639], [3.581, 5.166, 8.025], [0.768, 6.038, 2.561], [10.283, 4.381, 0.3], [8.65, 9.381, 6.501], [8.056, 6.449, 7.083], [6.412, 10.68, 10.631], [6.693, 4.027, 8.488], [2.944, 1.345, 2.631], [10.34, 8.46, 3.211], [8.303, 3.714, 5.397], [10.074, 1.339, 6.997], [9.583, 3.834, 8.212]], "B": [[5.821, 5.412, 6.392], [1.501, 1.602, 5.089], [1.892, 5.172, 5.754], [0.01, 10.35, 4.955], [10.496, 6.204, 5.256], [3.918, 5.983, 4.524], [9.969, 3.527, 2.915], [6.361, 1.917, 4.26], [5.248, 7.108, 0.033]], "O": [[7.115, 2.478, 7.852], [5.233, 9.061, 7.825], [7.546, 8.556, 5.484], [0.014, 6.853, 4.045], [0.253, 7.668, 1.769], [2.559, 5.683, 4.635], [0.089, 4.351, 9.208], [9.393, 6.462, 5.963], [5.276, 4.622, 7.607], [10.552, 4.619, 2.245], [3.884, 7.068, 0.102], [0.518, 5.218, 5.688], [9.076, 3.772, 3.883], [6.453, 0.687, 3.786], [6.258, 6.743, 7.093], [4.802, 5.568, 5.462], [5.712, 0.501, 6.756], [9.876, 8.505, 10.302], [8.826, 3.454, 0.282], [7.307, 9.247, 10.246], [0.368, 9.876, 3.759], [6.38, 3.715, 10.138], [10.245, 9.562, 5.895], [5.946, 7.157, 1.189], [3.264, 0.047, 7.772], [7.682, 1.268, 10.519], [6.925, 6.721, 3.574], [9.13, 10.492, 8.992], [5.96, 9.056, 3.438], [1.898, 1.956, 3.898], [2.019, 5.656, 1.394], [9.898, 6.041, 0.162], [6.613, 2.591, 1.646], [5.343, 0.348, 9.381], [5.583, 2.956, 3.927], [5.851, 7.12, 9.619], [8.425, 0.404, 6.696], [3.947, 0.06, 3.231], [8.653, 8.675, 3.112], [7.228, 2.217, 5.35], [0.641, 0.722, 7.884], [2.444, 4.678, 6.856], [10.305, 2.277, 2.462], [7.147, 4.942, 5.992], [2.796, 4.952, 9.716], [8.487, 8.223, 7.949], [2.493, 2.405, 8.758], [4.271, 6.67, 3.402], [1.37, 7.216, 10.228], [1.73, 0.903, 1.467], [8.232, 5.023, 8.277], [0.189, 0.921, 5.323], [9.559, 3.112, 6.552], [5.519, 4.846, 2.151], [9.531, 2.118, 8.754], [3.904, 2.66, 1.929], [0.823, 3.113, 0.366], [2.227, 1.855, 6.201], [10.246, 0.852, 0.271], [5.765, 10.642, 1.357], [3.771, 6.881, 7.984]], "Si": [[4.839, 10.623, 7.981], [10.746, 7.367, 0.155], [0.42, 1.728, 1.221], [2.147, 1.23, 7.71], [7.062, 1.344, 6.768], [5.215, 7.511, 8.159], [5.298, 3.271, 2.338], [7.311, 8.291, 3.904], [2.534, 6.236, 10.804], [5.458, 10.498, 2.905], [7.348, 2.868, 0.262], [9.227, 1.013, 9.881], [8.636, 9.004, 9.431], [5.672, 6.385, 2.6]]}}, "structure_relaxed_by_dft": {"cubic_cell_side_angstrom": 10.792, "positions_angstrom": {"Al": [[1.627, 3.536, 9.637], [3.566, 5.139, 8.005], [0.813, 6.015, 2.588], [10.264, 4.372, 0.313], [8.635, 9.363, 6.5], [8.036, 6.43, 7.077], [6.395, 10.664, 10.61], [6.666, 4.017, 8.476], [2.928, 1.35, 2.625], [10.327, 8.436, 3.206], [8.279, 3.703, 5.382], [10.048, 1.348, 6.979], [9.571, 3.834, 8.196]], "B": [[5.804, 5.397, 6.354], [1.498, 1.624, 5.068], [1.877, 5.148, 5.727], [0.012, 10.339, 4.934], [10.464, 6.203, 5.255], [3.899, 5.968, 4.487], [9.947, 3.524, 2.914], [6.337, 1.9, 4.253], [5.266, 7.086, 0.028]], "O": [[7.087, 2.471, 7.843], [5.224, 9.037, 7.815], [7.512, 8.583, 5.474], [0.027, 6.849, 4.051], [0.266, 7.63, 1.776], [2.53, 5.655, 4.585], [0.104, 4.328, 9.197], [9.36, 6.486, 5.952], [5.255, 4.607, 7.586], [10.556, 4.613, 2.25], [3.902, 7.048, 0.1], [0.499, 5.205, 5.695], [9.048, 3.78, 3.873], [6.449, 0.671, 3.775], [6.241, 6.728, 7.057], [4.783, 5.554, 5.422], [5.693, 0.496, 6.725], [9.873, 8.504, 10.292], [8.81, 3.446, 0.298], [7.291, 9.226, 10.242], [0.378, 9.864, 3.736], [6.356, 3.709, 10.128], [10.221, 9.548, 5.874], [5.968, 7.135, 1.184], [3.254, 0.039, 7.743], [7.657, 1.268, 10.501], [6.914, 6.705, 3.584], [9.099, 10.465, 8.966], [5.935, 9.024, 3.411], [1.887, 2.003, 3.878], [2.047, 5.638, 1.406], [9.874, 6.026, 0.144], [6.603, 2.589, 1.663], [5.338, 0.356, 9.351], [5.534, 2.923, 3.924], [5.861, 7.086, 9.582], [8.409, 0.41, 6.686], [3.929, 0.076, 3.251], [8.639, 8.655, 3.104], [7.213, 2.212, 5.335], [0.636, 0.736, 7.868], [2.45, 4.656, 6.818], [10.266, 2.267, 2.458], [7.133, 4.926, 5.967], [2.799, 4.933, 9.697], [8.465, 8.196, 7.94], [2.512, 2.4, 8.74], [4.254, 6.677, 3.375], [1.38, 7.188, 10.209], [1.711, 0.866, 1.484], [8.212, 5.007, 8.266], [0.189, 0.936, 5.307], [9.535, 3.113, 6.538], [5.498, 4.837, 2.164], [9.501, 2.122, 8.733], [3.884, 2.649, 1.896], [0.826, 3.092, 0.377], [2.234, 1.854, 6.18], [10.216, 0.844, 0.266], [5.721, 10.633, 1.349], [3.757, 6.853, 7.962]], "Si": [[4.828, 10.597, 7.956], [10.732, 7.348, 0.161], [0.412, 1.709, 1.228], [2.148, 1.228, 7.691], [7.044, 1.342, 6.753], [5.201, 7.484, 8.132], [5.273, 3.261, 2.335], [7.293, 8.281, 3.9], [2.551, 6.218, 10.785], [5.433, 10.475, 2.901], [7.33, 2.865, 0.274], [9.197, 1.013, 9.855], [8.619, 8.976, 9.423], [5.67, 6.378, 2.596]]}}, "run_times": ["melt and quench on the learned potential PET-MAD-S 1.6 (with VASP's single points, to correct its pressure), 6 runs (97 to 100 atoms): 3,835 to 11,062 s each on 4 vCPUs (AMD EPYC, Intel Xeon).", "r²SCAN+rVV10 relaxation in VASP, 6 runs (97 to 100 atoms): 199 to 364 s each on 16 vCPUs (AMD EPYC, Intel Xeon).", "r²SCAN response to a field in VASP, 4 runs (97 atoms): 756 to 1,311 s each on 16 vCPUs (AMD EPYC, Intel Xeon).", "r²SCAN response to a field in VASP (again, by damped steps, as the Born charges had missed their sum rule), 3 runs (97 atoms): 699 to 2,319 s each on 16 vCPUs (AMD EPYC, Intel Xeon).", "r²SCAN+rVV10 force constants in VASP, 4 runs (97 atoms): 386 to 574 s each on 16 vCPUs (AMD EPYC, Intel Xeon).", "r²SCAN+rVV10 elastic constants in VASP, 6 runs (97 to 100 atoms): 607 to 1,090 s each on 16 vCPUs (AMD EPYC, Intel Xeon).", "HSE06 levels in VASP, 4 runs (97 atoms): 98 to 207 s each on 16 vCPUs (AMD EPYC).", "r²SCAN optical spectrum in VASP, 4 runs (97 atoms): 514 to 593 s each on 16 vCPUs (AMD EPYC, Intel Xeon)."]}